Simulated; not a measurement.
{"material": "amorphous SiO₂/largely crystalline HfO₂ with an oxide layer of 75% Ge and 25% Th", "family": "dipole layers between amorphous silica and largely crystalline hafnia", "design": {"dopant": "Ge", "codopant": "Th", "share": 25}, "added_cations_1e14_per_cm2": {"Ge": 5.44, "Th": 1.81}, "method": "Learned potentials made this structure. NEP89 quenched the two films, and PET-MAD relaxed them, and then, with every mass set to 25 u, melted the middle of the stack at 5000 K, held it at 3200 K for 4.5 ps, cooled it to 1400 K in 9 ps and then to 100 K, and relaxed it. r²SCAN at 500 eV (PAW, Γ point, dipole correction) then relaxed it for up to 12 steps, towards 0.12 eV/Å. Atoms tagged 0 stayed where the potentials put them, and those tagged 2 moved as one body. The undoped stacks' and crystalline oxides' values were calculated beforehand in the DFT code, with the same PAW files. A threshold shift is the vacuum step of a blank, which is the same stack with a layer of HfO₂, less this stack's.", "check_against_measurements": "This method missed its check: for six elements, differences between mean shifts were 0.32 V off, where 0.25 was allowed and predicting no change gives 0.44. That supports a large change's direction, and not its size. The other quantities are unchecked. No measured shift was compared for Ge. No measured shift was compared for Th.", "limits": "There is no silicon channel, gate metal or fixed charge, and the layer was put at the interface by hand. The potentials have no explicit long-range electrostatics. PET-MAD's energies favour large dipoles more than r²SCAN's do, so it probably exaggerates differences between layers. The slab's free faces can set its gap. The melt's height is fixed by an assumed volume for each oxide, which the added thickness mostly repeats.", "note": "This is one small glass. Its step scatters from glass to glass by 0.6 to 1.2 V, depending on the layer, so only the mean of many is a prediction. A state's shares are as the DFT code divides it among the atoms, and another division would give other shares.", "zero_of_the_shifts": "The blank only adds HfO₂ to HfO₂, which should shift nothing, yet its vacuum step lies 0.26 ± 0.05 V from that of the stack with no layer, for an unknown cause. So the zero of these shifts is unsure by about that much, and those from the blank were mostly more negative than the measured ones. This layer's mean shift is negative from the blank and positive from the stack with no layer, so the calculation doesn't show which way it moves a threshold.", "threshold_shift_of_all_cells_V": {"mean": -0.106, "standard_error": 0.07, "cells": 124, "mean_from_the_stack_with_no_layer": 0.166}, "r2SCAN": {"vacuum_step_hafnia_less_silica_eV": -1.561, "slab_gap_eV": 4.334, "highest_filled_state_shares": {"Si": 0.0, "O": 0.94, "Hf": 0.04, "Th": 0.01, "Ge": 0.0}, "lowest_empty_state_shares": {"Si": 0.0, "O": 0.4, "Hf": 0.6, "Th": 0.0, "Ge": 0.0}, "threshold_shift_V": 0.034, "largest_force_left_eV_per_angstrom": 0.065, "dopants": {"Ge": {"effective_coordination_number": 3.98, "oxygen_bond_angstrom": 1.755, "share_of_its_oxygens_on_Si": 0.64, "share_of_its_oxygens_on_Hf": 0.14}, "Th": {"effective_coordination_number": 6.31, "oxygen_bond_angstrom": 2.358, "share_of_its_oxygens_on_Si": 0.29, "share_of_its_oxygens_on_Hf": 0.57}}, "Si_O_Si_bridges": 39, "oxygens_on_one_Si": 18, "O_O_bonds": 0}, "structure_from_the_learned_potentials": {"cell_angstrom": [10.5, 10.5, 29.0], "elements": "Si Si O O Si O Si O Si Si O O O O O O Si O O Si O O Si O O O O O Si O O O O Si O O Si Si O O Si O Si Si O O Si Si O O O O O O Si O O O O O O O Si O O Si O Si Si O O Si O O O Hf Hf O Hf Hf O Hf Hf O O O O O O Hf O O O O O O O O O Hf Hf O O O Hf Hf O O O Hf O O O O Hf O Hf O O Hf Hf O Hf Hf Hf Hf O O O O O Hf O Hf O O O O O Hf O O O Hf O Th Ge O Th Ge O O O O O O Ge Ge O Ge O O O Ge O O O O", "tags": "101011110001111000100001101100000001100111100011101010011100011000010001112212221112122122111221222121121112122221211122121121211122221121211122111111111111111111111111", "positions_angstrom": [[1.951, 7.614, 15.643], [3.743, 7.962, 6.148], [2.239, 10.333, 11.821], [6.683, 7.696, 8.042], [10.471, 8.309, 13.574], [1.08, 7.476, 9.574], [6.268, 10.216, 13.403], [2.729, 5.615, 9.17], [7.82, 4.75, 7.201], [2.595, 2.684, 7.477], [5.491, 1.182, 6.314], [10.471, 4.382, 13.659], [3.002, 5.489, 12.207], [0.869, 1.942, 13.271], [6.841, 9.732, 9.674], [7.615, 5.301, 8.719], [2.109, 6.927, 8.457], [10.08, 1.79, 8.313], [6.324, 6.992, 10.429], [6.416, 6.373, 8.927], [4.412, 10.348, 8.276], [3.906, 3.559, 7.796], [4.159, 0.345, 6.74], [6.84, 1.222, 13.184], [4.6, 10.222, 13.208], [9.396, 4.462, 7.037], [8.823, 2.677, 12.198], [4.652, 0.116, 10.734], [6.806, 7.455, 6.431], [1.114, 6.364, 7.325], [6.284, 1.548, 8.81], [2.072, 2.208, 8.913], [2.573, 7.153, 5.295], [4.028, 4.717, 8.917], [5.128, 5.672, 8.264], [1.51, 6.167, 16.299], [10.149, 8.267, 9.563], [6.64, 1.864, 7.245], [7.368, 5.939, 6.175], [0.938, 7.384, 12.617], [4.29, 3.257, 14.536], [3.054, 7.396, 14.438], [0.661, 10.36, 11.485], [9.496, 8.738, 6.503], [3.752, 9.564, 5.847], [1.523, 3.654, 6.804], [3.767, 9.848, 11.854], [0.559, 2.265, 9.594], [4.514, 4.226, 10.4], [0.493, 5.216, 5.108], [4.908, 1.983, 15.274], [6.892, 3.44, 6.968], [2.604, 8.626, 16.733], [9.544, 8.254, 8.064], [1.056, 6.641, 5.733], [8.917, 7.876, 10.571], [0.196, 9.667, 10.102], [0.338, 1.342, 10.926], [3.296, 7.754, 7.712], [2.926, 1.389, 6.586], [8.011, 1.134, 6.847], [2.714, 3.391, 14.853], [4.366, 4.614, 11.972], [10.473, 7.84, 5.55], [5.292, 7.533, 5.815], [9.605, 1.288, 6.819], [10.063, 10.273, 6.438], [5.558, 0.188, 9.391], [0.107, 3.94, 6.1], [7.954, 8.522, 5.96], [10.096, 2.412, 5.711], [6.181, 5.309, 14.071], [3.035, 4.216, 18.481], [8.63, 9.136, 19.601], [2.018, 4.075, 22.075], [8.738, 0.574, 23.457], [7.241, 2.286, 18.595], [4.737, 7.58, 21.882], [3.491, 0.576, 23.467], [6.152, 2.326, 22.357], [0.915, 2.408, 16.366], [1.938, 9.346, 18.56], [1.87, 2.326, 18.431], [9.989, 4.078, 21.871], [0.69, 2.415, 20.126], [9.988, 0.577, 21.875], [4.787, 2.33, 23.833], [3.365, 9.386, 19.96], [4.737, 0.58, 21.879], [0.905, 5.826, 22.357], [8.379, 0.656, 18.189], [7.399, 4.227, 14.027], [5.89, 0.854, 17.995], [9.986, 7.578, 21.872], [2.018, 7.578, 22.077], [6.016, 9.498, 20.217], [10.036, 2.329, 23.831], [7.596, 9.327, 23.881], [7.595, 5.822, 23.886], [7.101, 9.457, 18.151], [6.152, 9.326, 22.359], [8.515, 3.803, 17.981], [0.527, 4.136, 18.129], [2.345, 2.327, 23.892], [9.844, 7.572, 19.834], [9.714, 0.476, 19.739], [5.63, 5.763, 20.159], [2.346, 9.327, 23.892], [0.598, 9.289, 20.282], [3.49, 7.576, 23.469], [7.267, 0.576, 22.065], [4.737, 4.084, 21.881], [2.017, 0.576, 22.079], [3.407, 2.207, 19.872], [0.905, 2.326, 22.361], [5.922, 2.312, 20.197], [7.276, 5.564, 18.211], [6.676, 7.407, 18.518], [10.037, 9.323, 23.831], [8.741, 7.573, 23.458], [9.797, 4.013, 19.74], [7.594, 2.324, 23.88], [4.551, 0.505, 19.604], [4.903, 7.761, 19.635], [0.904, 9.326, 22.36], [1.761, 5.851, 18.32], [7.268, 4.076, 22.067], [3.247, 6.936, 18.968], [0.7, 8.432, 15.012], [3.125, 0.637, 17.956], [7.264, 7.574, 22.073], [3.49, 4.076, 23.468], [10.036, 5.824, 23.828], [8.74, 4.074, 23.456], [0.686, 5.769, 20.188], [0.706, 0.492, 18.414], [4.787, 5.827, 23.843], [8.644, 2.316, 20.084], [2.344, 5.827, 23.888], [4.604, 3.946, 19.742], [0.61, 7.672, 18.32], [8.659, 5.825, 19.644], [4.789, 9.329, 23.838], [6.15, 5.824, 22.364], [8.062, 8.692, 16.58], [9.941, 4.159, 15.792], [10.498, 3.202, 12.308], [6.928, 9.124, 12.37], [4.377, 10.386, 15.973], [7.9, 2.525, 13.668], [5.596, 5.509, 12.565], [6.571, 6.748, 14.7], [10.326, 9.72, 12.745], [3.661, 8.211, 11.762], [5.035, 9.078, 17.911], [5.967, 3.995, 18.212], [7.256, 8.449, 10.791], [2.674, 7.109, 12.732], [6.323, 9.773, 14.937], [8.023, 7.432, 15.413], [4.384, 3.255, 12.873], [0.378, 3.634, 10.554], [9.037, 7.642, 13.98], [1.694, 1.944, 14.822], [8.396, 5.983, 16.473], [5.017, 4.652, 15.004], [2.455, 0.436, 15.033], [8.796, 2.374, 15.155]]}, "structure_after_r2SCAN": {"cell_angstrom": [10.5, 10.5, 29.0], "elements": "Si Si O O Si O Si O Si Si O O O O O O Si O O Si O O Si O O O O O Si O O O O Si O O Si Si O O Si O Si Si O O Si Si O O O O O O Si O O O O O O O Si O O Si O Si Si O O Si O O O Hf Hf O Hf Hf O Hf Hf O O O O O O Hf O O O O O O O O O Hf Hf O O O Hf Hf O O O Hf O O O O Hf O Hf O O Hf Hf O Hf Hf Hf Hf O O O O O Hf O Hf O O O O O Hf O O O Hf O Th Ge O Th Ge O O O O O O Ge Ge O Ge O O O Ge O O O O", "tags": "101011110001111000100001101100000001100111100011101010011100011000010001112212221112122122111221222121121112122221211122121121211122221121211122111111111111111111111111", "positions_angstrom": [[1.963, 7.579, 15.308], [3.743, 7.962, 6.148], [2.249, 10.385, 11.768], [6.683, 7.696, 8.042], [10.439, 8.296, 13.302], [1.094, 7.472, 9.569], [6.329, 10.252, 13.267], [2.73, 5.612, 9.158], [7.82, 4.75, 7.201], [2.595, 2.684, 7.477], [5.491, 1.182, 6.314], [10.349, 4.616, 13.363], [2.851, 5.457, 11.989], [0.702, 2.122, 13.152], [6.833, 9.724, 9.64], [7.615, 5.301, 8.719], [2.109, 6.927, 8.457], [10.08, 1.79, 8.313], [6.373, 6.989, 10.427], [6.416, 6.373, 8.927], [4.412, 10.348, 8.276], [3.906, 3.559, 7.796], [4.159, 0.345, 6.74], [6.752, 1.277, 12.901], [4.653, 10.083, 13.104], [9.396, 4.462, 7.037], [8.731, 2.793, 11.963], [4.664, 0.199, 10.708], [6.806, 7.455, 6.431], [1.114, 6.364, 7.325], [6.284, 1.548, 8.81], [2.072, 2.208, 8.913], [2.573, 7.153, 5.295], [4.028, 4.717, 8.917], [5.128, 5.672, 8.264], [1.586, 6.113, 15.926], [10.187, 8.289, 9.539], [6.64, 1.864, 7.245], [7.368, 5.939, 6.175], [0.914, 7.452, 12.3], [4.218, 3.321, 14.466], [3.053, 7.434, 14.094], [0.677, 10.406, 11.378], [9.496, 8.738, 6.503], [3.752, 9.564, 5.847], [1.523, 3.654, 6.804], [3.763, 9.852, 11.742], [0.554, 2.296, 9.544], [4.517, 4.172, 10.358], [0.493, 5.216, 5.108], [4.846, 2.038, 15.162], [6.892, 3.44, 6.968], [2.639, 8.586, 16.383], [9.544, 8.254, 8.064], [1.056, 6.641, 5.733], [8.971, 7.929, 10.564], [0.273, 9.707, 9.98], [0.329, 1.383, 10.858], [3.296, 7.754, 7.712], [2.926, 1.389, 6.586], [8.011, 1.134, 6.847], [2.627, 3.411, 14.753], [4.252, 4.623, 11.887], [10.473, 7.84, 5.55], [5.292, 7.533, 5.815], [9.605, 1.288, 6.819], [10.063, 10.273, 6.438], [5.567, 0.198, 9.374], [0.107, 3.94, 6.1], [7.954, 8.522, 5.96], [10.096, 2.412, 5.711], [6.054, 5.374, 13.928], [3.088, 4.109, 18.037], [8.695, 9.091, 19.111], [2.12, 4.034, 21.614], [8.84, 0.533, 22.996], [7.3, 2.236, 18.123], [4.838, 7.539, 21.421], [3.593, 0.535, 23.006], [6.254, 2.285, 21.896], [0.862, 2.257, 16.111], [1.968, 9.317, 18.184], [1.932, 2.28, 18.037], [10.091, 4.037, 21.41], [0.768, 2.398, 19.704], [10.09, 0.536, 21.414], [4.889, 2.289, 23.372], [3.452, 9.292, 19.523], [4.839, 0.539, 21.418], [1.007, 5.785, 21.896], [8.441, 0.622, 17.716], [7.221, 4.264, 13.763], [5.93, 0.797, 17.597], [10.088, 7.536, 21.411], [2.119, 7.537, 21.616], [6.106, 9.458, 19.77], [10.137, 2.288, 23.37], [7.697, 9.286, 23.42], [7.696, 5.781, 23.425], [7.183, 9.433, 17.616], [6.254, 9.285, 21.898], [8.562, 3.795, 17.594], [0.581, 4.126, 17.718], [2.446, 2.286, 23.431], [9.894, 7.523, 19.384], [9.738, 0.415, 19.292], [5.824, 5.695, 19.673], [2.448, 9.286, 23.43], [0.65, 9.236, 19.848], [3.592, 7.536, 23.008], [7.369, 0.535, 21.604], [4.839, 4.043, 21.42], [2.119, 0.536, 21.618], [3.501, 2.16, 19.472], [1.006, 2.285, 21.899], [6.013, 2.278, 19.752], [7.295, 5.515, 17.868], [6.783, 7.393, 18.034], [10.138, 9.282, 23.37], [8.843, 7.532, 22.997], [9.853, 3.973, 19.318], [7.696, 2.283, 23.419], [4.631, 0.451, 19.206], [5.015, 7.722, 19.163], [1.005, 9.285, 21.899], [1.859, 5.79, 17.924], [7.369, 4.035, 21.606], [3.415, 6.757, 18.569], [0.65, 8.347, 14.753], [3.161, 0.575, 17.596], [7.366, 7.533, 21.612], [3.592, 4.035, 23.007], [10.138, 5.783, 23.367], [8.842, 4.033, 22.995], [0.772, 5.73, 19.758], [0.744, 0.441, 18.023], [4.889, 5.786, 23.382], [8.71, 2.258, 19.625], [2.446, 5.786, 23.427], [4.674, 3.889, 19.281], [0.71, 7.606, 17.92], [8.731, 5.788, 19.251], [4.891, 9.288, 23.376], [6.252, 5.783, 21.903], [8.308, 8.658, 16.179], [9.988, 4.113, 15.499], [10.384, 3.369, 12.128], [7.018, 9.128, 12.318], [4.349, 10.36, 15.658], [7.782, 2.6, 13.411], [5.376, 5.636, 12.479], [6.538, 6.79, 14.545], [10.302, 9.771, 12.601], [3.626, 8.236, 11.468], [5.101, 9.004, 17.466], [6.004, 3.921, 17.754], [7.3, 8.451, 10.742], [2.629, 7.123, 12.413], [6.45, 9.949, 14.833], [8.109, 7.358, 15.088], [4.306, 3.292, 12.81], [0.332, 3.702, 10.401], [9.024, 7.554, 13.605], [1.673, 1.914, 14.576], [8.492, 5.935, 16.132], [4.921, 4.734, 14.917], [2.439, 0.409, 14.626], [8.673, 2.431, 14.894]]}, "run_times": ["melt and quench of 2 cells with the learned potential PET-MAD, 64 runs (168 atoms): 2,076 to 5,942 s each on 4 vCPUs (AMD EPYC, Intel Xeon).", "r²SCAN relaxation, 127 runs (168 atoms): 163 to 1,431 s each on 16 vCPUs (AMD EPYC, Intel Xeon).", "HSE06 single point, 4 runs (168 atoms): 518 to 877 s each on 16 vCPUs (AMD EPYC, Intel Xeon)."]}